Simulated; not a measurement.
{"formula": "PrNiIn", "space_group": "P-62m", "property": "phonon spectrum", "method": {"name": "harmonic phonons by finite displacements in r²SCAN", "program": "Our DFT code for the forces and phonopy 4.13 for the interpolation, with our own scripts for the force constants and sums", "known_error": "In our tests on crystals that r²SCAN makes metals without moments, the entropy at 298 K was typically 2% from the measured one and at worst 13% too low (13 crystals), the highest optical frequency at Γ, without any longitudinal shift, typically 4% and at worst 14% (14), and the zone's boundary wasn't tested."}, "notes": ["The force constants are from frozen waves at 6 distinct wavevectors, on a superlattice that is at least 15 Å across.", "The electrons are smeared by 0.15 eV, which weakens any anomaly that comes from the Fermi surface.", "The sums over the modes are given whether or not the crystal survives to each temperature, and leave out anharmonicity, thermal expansion and the electrons' part.", "The sums also lack the part of the 4f electrons that are held in the core.", "The k-points can move a metal's low modes far: in our tests a denser mesh raised one by half in one metal, and made a large imaginary one real in another.", "An instability that the Fermi surface causes between the calculated wavevectors could be missed, as could a weak one to a uniform strain.", "The Debye temperature is that of a Debye spectrum with the same mean frequency, and can lie far from the usual one, which rests on the sound waves.", "The dispersion's lines are in the reciprocal axes of the conventional cell, and run from Γ up to the wave that doubles the primitive cell. A point with * is interpolated, which is least sure for the lowest branches, and can make a real mode imaginary.", "Our tests of these vibrations against measurement had no crystal with a partly filled 4f shell in the core.", "The remaining notes are on the crystal's structure and ground state.", "Pr is calculated as trivalent, with its 4f electrons held in the core, so their moment and levels are left out. Its PAW file is pslibrary's, regenerated with an added f projector that was set by agreement with VASP."], "caution": "The crystal's structure or ground state is in some doubt; see the notes after the results.", "values": {"has_imaginary_modes": false, "highest_frequency_cm-1": 197, "optical_frequencies_at_gamma_cm-1": [78, 82, 82, 84, 84, 86, 100, 100, 112, 112, 112, 112, 117, 117, 118, 120, 128, 139, 139, 141, 148, 148, 153, 181], "frequencies_at_zone_boundary_cm-1": {"A": [45, 45, 76, 76, 76, 76, 89, 96, 98, 100, 100, 103, 107, 107, 112, 114, 114, 114, 117, 121, 121, 125, 144, 144, 156, 156, 195], "M": [46, 48, 56, 62, 66, 79, 83, 84, 93, 98, 107, 110, 112, 112, 119, 120, 120, 122, 123, 124, 124, 127, 130, 150, 152, 156, 181], "L": [55, 59, 66, 69, 72, 73, 84, 86, 93, 99, 103, 105, 108, 110, 112, 112, 117, 119, 121, 123, 131, 138, 138, 145, 147, 153, 196]}, "dispersion_cm-1": {"(ζ, 0, 0)": {"ζ = 0": [0, 0, 0, 78, 82, 82, 84, 84, 86, 100, 100, 112, 112, 113, 113, 117, 117, 118, 120, 128, 139, 139, 141, 148, 148, 153, 181], "ζ = 1/4*": [24, 31, 48, 67, 74, 78, 81, 85, 90, 102, 108, 109, 110, 113, 116, 118, 119, 120, 122, 128, 129, 132, 137, 150, 151, 154, 181], "ζ = 1/2": [46, 48, 56, 62, 66, 79, 83, 84, 93, 98, 107, 110, 112, 112, 119, 120, 120, 122, 123, 124, 124, 127, 130, 150, 152, 156, 181]}, "(ζ, ζ, 0)": {"ζ = 0": [0, 0, 0, 78, 82, 82, 84, 84, 86, 100, 100, 112, 112, 113, 113, 117, 117, 118, 120, 128, 139, 139, 141, 148, 148, 153, 181], "ζ = 1/3*": [52, 55, 55, 63, 67, 67, 87, 87, 97, 102, 102, 107, 108, 117, 117, 120, 120, 120, 123, 125, 125, 128, 128, 145, 156, 156, 181], "ζ = 1/2": [46, 48, 56, 62, 66, 79, 83, 84, 93, 98, 107, 110, 112, 112, 119, 120, 120, 122, 123, 124, 124, 127, 130, 150, 152, 156, 181]}, "(0, 0, ζ)": {"ζ = 0": [0, 0, 0, 78, 82, 82, 84, 84, 86, 100, 100, 112, 112, 113, 113, 117, 117, 118, 120, 128, 139, 139, 141, 148, 148, 153, 181], "ζ = 1/4": [46, 46, 65, 72, 72, 77, 77, 81, 83, 102, 102, 109, 109, 110, 112, 114, 114, 125, 125, 126, 129, 140, 140, 143, 150, 150, 186], "ζ = 1/2": [45, 45, 76, 76, 76, 76, 89, 96, 98, 100, 100, 103, 107, 107, 112, 114, 114, 114, 117, 121, 121, 125, 144, 144, 156, 156, 195]}}, "density_of_states": {"bin_width_cm-1": 10, "percent_of_modes": [0, 0, 1, 1, 2, 5, 5, 8, 8, 4, 13, 15, 14, 8, 5, 6, 0, 0, 2, 1]}, "mean_frequency_cm-1": 108, "mean_frequency_by_element_cm-1": {"Pr": 96, "Ni": 119, "In": 109}, "debye_temperature_of_the_mean_frequency_K": 207, "widest_gap_cm-1": 25, "branch_groups": [{"branches": 26, "range_cm-1": [0, 156], "kinetic_energy_percent": {"Pr": 35, "In": 33, "Ni": 32}}, {"branches": 1, "range_cm-1": [181, 197], "kinetic_energy_percent": {"Ni": 69, "In": 29}}], "zero_point_energy_meV_per_atom": 20.0, "vibrational_free_energy_meV_per_atom": {"50 K": 19, "100 K": 13, "200 K": -15, "298 K": -54, "600 K": -218, "1000 K": -497}, "vibrational_entropy_J_per_K_mol_atoms": {"50 K": 6.4, "100 K": 18.0, "200 K": 33.4, "298 K": 43.0, "600 K": 60.2, "1000 K": 72.9}, "isochoric_heat_capacity_J_per_K_mol_atoms": {"50 K": 12.2, "100 K": 20.3, "200 K": 23.6, "298 K": 24.3, "600 K": 24.8, "1000 K": 24.9}, "isochoric_specific_heat_at_298_K_J_per_g_K": 0.232, "mean_on_site_force_constant_N_per_m": {"Pr": 84, "Ni": 52, "In": 88}, "rms_displacement_along_one_axis_at_298_K_Å": {"Pr": 0.097, "Ni": 0.11, "In": 0.097}, "rms_displacement_along_one_axis_at_0_K_Å": {"Pr": 0.038, "Ni": 0.051, "In": 0.04}, "rms_displacement_by_axis_at_298_K_Å": {"Pr": {"c": 0.096, "perpendicular to c": 0.098}, "Ni": {"c": 0.108, "perpendicular to c": 0.112}, "In": {"c": 0.103, "perpendicular to c": 0.094}}}, "structure": {"cell": {"a": 7.532, "c": 3.99}, "sites": [["Pr", "3f", 0.4154, 0, 0], ["Ni", "1a", 0, 0, 0], ["Ni", "2d", "1/3", "2/3", 0.5], ["In", "3g", 0.7562, 0, 0.5]], "relaxed_in": "r²SCAN", "starting_structure": "a calculated one from the Materials Project"}, "ground_state": {"method": "r²SCAN", "program": "our DFT code", "energy_above_hull_meV_per_atom": 7, "magnetic_order_without_4f_moments": "none"}, "notes_on_the_results": {"notes": ["The zone's boundary is listed only where a wave doubles the cell. The softest mode there has 63% of its kinetic energy on Pr and 31% on In. Pr moves furthest.", "The remaining notes are on the crystal's structure and ground state.", "Learned potentials relaxed some other structures of this formula and put them higher, and DFT didn't calculate them, so one may still be lower."]}, "run_times": {"this_property": ["Our DFT code, r²SCAN single point (9 atoms, 768 k-points): 81 s on 4 vCPUs (Intel Xeon).", "Our DFT code, r²SCAN single point, 39 runs: from 36 s (9 atoms, 768 k-points) to 14 min (36 atoms, 192 k-points) on 16 vCPUs, summing to 3.0 h.", "phonopy, phonon spectrum and thermal properties from given force constants (9 atoms): 2 s on 4 vCPUs (AMD EPYC).", "phonopy, phonon density of states from given force constants (9 atoms): 2 s on 4 vCPUs (AMD EPYC).", "phonopy, phonon dispersion from given force constants (9 atoms): 2 s on 4 vCPUs (AMD EPYC).", "Together these used 49 vCPU-hours."]}}